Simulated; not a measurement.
{"formula": "GaAlSeS", "space_group": "P3m1", "property": "Raman spectrum", "method": {"name": "harmonic modes at Γ, from force constants by displacements in r²SCAN+rVV10, and Born charges and Raman tensors by perturbation theory in r²SCAN, with Placzek's formula for a powder's areas at 532 nm and 300 K, off resonance", "program": "The DFT code, with our own scripts for the modes, their symmetries and their areas", "known_error": "In our tests on 40 insulators, half of 110 measured Raman lines were met within 1.4%, and nine in ten within 7%; the line of largest area was the one that is measured strongest in 8 of 10 crystals (whose spectra we took from memory), and no efficiency was set against a measured one."}, "notes": ["Strongest means of largest area. Widths aren't calculated, and a narrow line may stand taller.", "Only a few kinds of bond are examined in naming a mode's motion, so it may also stretch others.", "Stability away from Γ wasn't calculated.", "The remaining notes are on the crystal's structure and ground state.", "The gap in r²SCAN+rVV10 is typically 20 to 30% too narrow, by our tests."], "caution": "Some of these results are doubtful; see the notes after them.", "structure": {"cell": {"a": 3.673, "c": 7.95}, "sites": [["Ga", "1a", 0, 0, 0], ["Al", "1a", 0, 0, 0.312], ["Se", "1b", "1/3", "2/3", 0.848], ["S", "1c", "2/3", "1/3", 0.4346]], "relaxed_in": "r²SCAN+rVV10", "starting_structure": "a calculated one from the Alexandria database"}, "values": {"lines_allowed_by_symmetry": 6, "strongest_line_cm-1": 172, "strongest_line_percent_of_area": 73, "strongest_line_efficiency_1e-9_per_cm_per_sr": 2100, "total_efficiency_1e-9_per_cm_per_sr": 2900, "lines": [{"frequency_cm-1": 78, "symmetry": "E", "area_percent_of_strongest": 22, "kinetic_energy_and_motion": "S 40%, Al 32%"}, {"frequency_cm-1": 172, "symmetry": "A1", "area_percent_of_strongest": 100, "kinetic_energy_and_motion": "S 49%, Se 34%, Al 16%"}, {"frequency_cm-1": 215, "symmetry": "E", "area_percent_of_strongest": 3, "kinetic_energy_and_motion": "Ga 53%, Se 47%; stretches Ga–Se"}, {"frequency_cm-1": 274, "symmetry": "A1", "area_percent_of_strongest": 3, "kinetic_energy_and_motion": "Ga 57%, Se 27%; stretches Ga–Se"}, {"frequency_cm-1": 363, "symmetry": "E", "area_percent_of_strongest": 4, "kinetic_energy_and_motion": "Al 55%, S 45%; stretches Al–S"}, {"frequency_cm-1": 436, "symmetry": "A1", "area_percent_of_strongest": 6, "kinetic_energy_and_motion": "Al 70%, S 21%"}], "optical_modes_by_where_symmetry_allows_them": {"Raman and infrared": "3A1 + 3E"}, "mean_electronic_permittivity": 5.89}, "ground_state": {"method": "r²SCAN+rVV10", "program": "dft", "energy_above_hull_meV_per_atom": 67, "magnetic_order": "none"}, "notes_on_the_results": {"notes": ["In the vibration at 172 cm⁻¹, with the largest move of an atom taken as 0.1 Å, the first-order changes of length include +0.02 Å for Al–S (2.33 Å long), +0.02 Å for Ga–Se (2.44 Å long) and +0.07 Å for Ga–Al (2.48 Å long).", "With a least direct gap of only 2.27 eV in r²SCAN+rVV10, the Raman strengths are rough, and in our test a gap of 1.2 eV gave ZnO the wrong strongest line. They grow fast as a gap narrows, so any error in the gap shows in them, and a laser of 2.33 eV that is near the real gap, or above it, gives other strengths, by resonance.", "Polar modes are given at their transverse frequencies, with only the Raman area that is scattered within about 15 cm⁻¹ of those. Their longitudinal and oblique waves scatter at other frequencies, up to 445 cm⁻¹, and are left out of the lines, the total and the shares."]}, "run_times": {"this_property": ["r²SCAN+rVV10 finite-difference Γ-point phonons with their ground state (4 atoms, 243 k-points): 19 s on 16 vCPUs (Intel Xeon).", "r²SCAN DFPT permittivity and Born charges with their ground state (4 atoms, 243 k-points, further k-points of its own for the field's response): 41 s on 4 vCPUs (Intel Xeon).", "r²SCAN DFPT Raman tensors and χ⁽²⁾ with their ground state (4 atoms, 108 k-points, 864-point k-mesh for the density and further k-points of its own for the field's response): 1.8 min on 16 vCPUs (Intel Xeon).", "Together these used 36 vCPU-minutes."]}}